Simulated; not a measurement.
{"formula": "W3MoTe2Se4S2", "space_group": "P3m1", "property": "orbital make-up of the electronic states", "method": {"name": "r²SCAN+rVV10, with Löwdin's projections of the states", "program": "our DFT code", "known_error": "In our tests on 61 crystals, our DFT code and VASP agreed within 0.05 eV on a centre and 1 point on a share nine times in ten, but another choice of orbitals often changes a share by 10 to 60% of itself, and typically moves a centre by 0.1 eV, or by 0.3 for an early metal's d and 0.7 for a metal's p."}, "notes": ["Our DFT code projects the states on free atoms' orbitals, made orthogonal by Löwdin's method, and our own script averages over energy, so counts and shares are approximate.", "A shell's centre is the mean energy of the middle 80% of its filled states, over all its element's atoms, and its marks are the means around their 10% and 90% points. Its count includes its share of the bonds, so a formally empty shell has one too.", "Energies are from the valence-band top, and states are counted down to −17 eV. A shell may have gaps between its marks, so its centre is a mean and needn't be a level. Weight in a distant band can pull a mark far out, and the centre too.", "The shares of the highest filled and the lowest empty state are means over any states that are degenerate with them. Those within 0.3 eV can differ, since a flatter band nearby can outweigh that state.", "The rest of the states lies in shells that aren't named, such as most elements' outer s, or in no orbital, as between the atoms. Most metals' empty p shells aren't projected on, so their neighbours' counts and shares take in part of that weight.", "These states are calculated without spin–orbit coupling, which would split Se 4p, Te 5p and W 5d, and could mix or swap the make-up of the band edges."], "caution": "The crystal's structure or ground state is in some doubt; see the notes after the results.", "structure": {"cell": {"a": 3.32, "c": 26.539}, "sites": [["W", "1a", 0, 0, 0], ["W", "1a", 0, 0, 0.4995], ["W", "1b", "1/3", "2/3", 0.7611], ["Mo", "1b", "1/3", "2/3", 0.2387], ["Te", "1b", "1/3", "2/3", 0.4282], ["Te", "1b", "1/3", "2/3", 0.5707], ["Se", "1a", 0, 0, 0.1764], ["Se", "1a", 0, 0, 0.3009], ["Se", "1a", 0, 0, 0.6986], ["Se", "1a", 0, 0, 0.8236], ["S", "1b", "1/3", "2/3", 0.0571], ["S", "1b", "1/3", "2/3", 0.9429]], "relaxed_in": "r²SCAN+rVV10", "starting_structure": "a calculated one from the Alexandria database"}, "values": {"filled_shells": {"W 5d": {"electrons_per_atom": 5.0, "centre_eV": -3.43, "lower_mark_eV": -8.4, "upper_mark_eV": -1.0}, "Mo 4d": {"electrons_per_atom": 5.2, "centre_eV": -3.37, "lower_mark_eV": -7.9, "upper_mark_eV": -1.3}, "Te 5s": {"electrons_per_atom": 1.8, "centre_eV": -11.45, "lower_mark_eV": -13.3, "upper_mark_eV": -5.6}, "Te 5p": {"electrons_per_atom": 4.1, "centre_eV": -3.47, "lower_mark_eV": -6.5, "upper_mark_eV": -0.8}, "Se 4p": {"electrons_per_atom": 4.2, "centre_eV": -3.98, "lower_mark_eV": -6.3, "upper_mark_eV": -1.9}, "S 3p": {"electrons_per_atom": 4.3, "centre_eV": -4.72, "lower_mark_eV": -7.0, "upper_mark_eV": -2.6}}, "shares_within_0.3_eV_of_the_valence_band_top_percent": {"Te 5p": 61, "W 5d": 33, "the rest": 5}, "shares_within_0.3_eV_of_the_conduction_band_bottom_percent": {"W 5d": 85, "S 3p": 6, "the rest": 9}, "shares_of_the_highest_filled_state_percent": {"Te 5p": 93, "W 5d": 4, "the rest": 3}, "shares_of_the_lowest_empty_state_percent": {"W 5d": 85, "S 3p": 5, "the rest": 10}}, "ground_state": {"method": "r²SCAN+rVV10", "program": "our DFT code", "energy_above_hull_meV_per_atom": 66, "magnetic_order": "none"}, "notes_on_the_results": {"notes": ["The remaining notes are on the crystal's structure and ground state.", "The crystal's relaxation moved far from the starting structure.", "In r²SCAN+rVV10, a gap as narrow as this crystal's is often half the real one, or less.", "Spin–orbit coupling takes the ground state's density of states at the Fermi level from 0.00 to 0.03 per eV per atom."]}, "run_times": {"this_property": ["Our DFT code, r²SCAN+rVV10 single point with density of states (12 atoms, 432 k-points, 1,083-point k-mesh for the density of states): 43 s on 16 vCPUs (AMD EPYC)."]}}